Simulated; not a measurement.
{"formula": "In2TiF8", "space_group": "C2/m", "property": "spin–orbit splittings at the band edges", "method": {"name": "r²SCAN with spin–orbit coupling", "program": "dft", "known_error": "In our tests on 11 semiconductors with no atom heavier than tellurium, r²SCAN's split-off energies were typically 5% under the measured ones (in Carrier and Wei, arXiv:cond-mat/0403409), while its gaps are usually too narrow, and its spin splittings have had only one test against measurement (Sakano et al., arXiv:1205.3005)."}, "notes": ["The bands, and so the gap, were made self-consistent with spin–orbit coupling, with no atom moved.", "The crystal has an inversion, which with time reversal keeps every level twofold, so no band's spins are split.", "Coordinates of k are in the reciprocal axes of the conventional cell.", "The remaining notes are on the crystal's structure and ground state.", "In our tests on five chlorides and bromides, the gap in r²SCAN with a U was up to 1.5 eV too narrow. We have tested no fluoride, whose gap may be several eV too narrow."], "values": {"r²SCAN_gap_without_the_coupling_eV": 2.15, "r²SCAN_gap_with_the_coupling_eV": 2.15, "valence_top_at": "near k = (0.04, 0.54, −0.5)", "conduction_bottom_at": "zone-boundary point k = (1, 0, −0.5)", "valence_spin_splitting_meV": 0, "valence_spin_splitting_coefficient_α_eV_Å": 0, "conduction_spin_splitting_meV": 0, "conduction_spin_splitting_coefficient_α_eV_Å": 0}, "structure": {"cell": {"a": 10.619, "b": 4.841, "c": 6.518, "beta": 93.16}, "sites": [["In", "4i", 0.1239, 0, 0.4779], ["Ti", "2a", 0, 0, 0], ["F", "4i", 0.1389, 0, 0.8278], ["F", "4i", 0.3133, 0, 0.4585], ["F", "8j", 0.0833, 0.2499, 0.1786]], "relaxed_in": "r²SCAN+U+rVV10 (U = 1.4 eV on Ti)", "starting_structure": "a calculated one from the Alexandria database"}, "ground_state": {"method": "r²SCAN+U+rVV10", "program": "dft", "energy_above_hull_meV_per_atom": 131, "magnetic_order": "none"}, "notes_on_the_results": {"notes": ["Without the coupling, neither edge is a threefold level that lies clear of the other bands, so no split-off energy is given."]}, "run_times": {"this_property": ["r²SCAN single point, 2 runs (11 atoms): 7 s (60 k-points) and 43 s (240 k-points) on 4 vCPUs (Intel Xeon).", "r²SCAN single point with band energies, 3 runs (11 atoms, 60 k-points): from 6 s (bands at 24 k-points) to 12 s (bands at 107 k-points) on 4 vCPUs, summing to 26 s.", "r²SCAN+SOC single point with band energies (11 atoms, 60 k-points, with a search for the band edges over many further k-points): 9 s on 16 vCPUs (AMD EPYC).", "Together these used 7.5 vCPU-minutes."]}}